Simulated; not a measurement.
{"formula": "Tb3FeB7", "space_group": "Cmcm", "property": "Bader charges", "method": {"name": "r²SCAN, with Bader's analysis of the density", "program": "our DFT code", "known_error": "In our tests on ten compounds of lanthanides with 4f in the core, our DFT code's charge on the lanthanide was 0.03 to 0.08 e higher than VASP's, and no other element's differed by more."}, "notes": ["Sites are numbered by element in the order of the structure's list, and are given only where an element's atoms differ by 0.05 e or more.", "A Bader charge is not an oxidation state: in a salt it's usually smaller, and in an alloy it also counts how the atoms share the space.", "Our own script averages the atoms' charges, and gives any maximum of the density on a bond between two like atoms of a non-metal or metalloid to those atoms.", "Electrons between the atoms, as in an electride, count as an atom's unless the density has a maximum there.", "The remaining notes are on the crystal's structure and ground state.", "Tb is calculated as trivalent, with its 4f electrons held in the core, so their moment and levels are left out. Its PAW file is pslibrary's, regenerated with an added f projector that was set by agreement with VASP.", "r²SCAN puts the magnetic metals Cr, Fe and Co too low in energy beside many of their compounds, so one that has been made can seem unstable, most of all where that element is among its competing phases."], "caution": "The crystal's structure or ground state is in some doubt; see the notes after the results.", "structure": {"cell": {"a": 3.422, "b": 15.77, "c": 9.339}, "sites": [["Tb", "4c", 0, 0.2432, 0.25], ["Tb", "8f", 0, 0.1044, 0.5605], ["Fe", "4c", 0, 0.055, 0.25], ["B", "4c", 0, 0.4613, 0.25], ["B", "8f", 0, 0.2728, 0.5322], ["B", "8f", 0, 0.37, 0.6537], ["B", "8f", 0, 0.4774, 0.6005]], "relaxed_in": "r²SCAN", "starting_structure": "a calculated one from the Materials Project"}, "values": {"mean_charges_e": {"Tb": 1.5, "Fe": 0.38, "B": -0.7}, "charges_of_unlike_sites_e": {"Tb1": 1.47, "Tb2": 1.52, "B1": -0.91, "B2": -0.82, "B3": -0.56, "B4": -0.61}, "mean_basin_volumes_Å3": {"Tb": 15.1, "Fe": 10.3, "B": 10.1}}, "ground_state": {"method": "r²SCAN", "program": "our DFT code", "energy_above_hull_meV_per_atom": 12, "magnetic_order_without_4f_moments": "ferromagnetic"}, "notes_on_the_results": {"notes": ["The remaining notes are on the crystal's structure and ground state.", "DFT often gives a metal weak moments, outside its 4f shells, that the real one lacks, so this one's may not be real."]}, "run_times": {"this_property": ["Our DFT code, r²SCAN single point with Bader charges (22 atoms, 432 k-points, spin-polarised): 95 s on 16 vCPUs (AMD EPYC)."]}}